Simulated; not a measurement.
{"formula": "La3OS2", "space_group": "P-3m1", "property": "electric field gradients and quadrupole couplings", "method": {"name": "r²SCAN", "program": "dft", "known_error": "In our tests on 74 crystals, 83 quadrupole couplings of various elements lay typically 10% from the measured ones, and within 25% four times in five, though small ones can be far off."}, "notes": ["The gradients are for atoms at rest. Vzz is the tensor's principal value of largest size. A coupling is the size of eQVzz/h, for the isotope's tabulated quadrupole moment Q (Stone, IAEA, INDC(NDS)-0833, 2021). A site's number counts its element's sites in the structure's order."], "caution": "Some of these results are doubtful; see the notes after them.", "values": {"sites": {"La1": {"Vzz_1e21_V_per_m2": -5.33, "asymmetry": 0.0, "Vzz_axis": "along c", "isotope": "139La", "quadrupole_coupling_size_MHz": 26.5, "highest_NQR_line_MHz": 5.69}, "La2": {"Vzz_1e21_V_per_m2": 3.64, "asymmetry": 0.0, "Vzz_axis": "along c", "isotope": "139La", "quadrupole_coupling_size_MHz": 18.1, "highest_NQR_line_MHz": 3.88}, "O": {"Vzz_1e21_V_per_m2": -0.65, "asymmetry": 0.0, "isotope": "17O", "quadrupole_coupling_size_MHz": 0.404, "highest_NQR_line_MHz": 0.121}, "S": {"Vzz_1e21_V_per_m2": 0.86, "asymmetry": 0.0, "isotope": "33S", "quadrupole_coupling_size_MHz": 1.45, "highest_NQR_line_MHz": 0.725}}}, "structure": {"cell": {"a": 3.946, "c": 9.99}, "sites": [["La", "1a", 0, 0, 0], ["La", "2d", "1/3", "2/3", 0.3634], ["O", "1b", 0, 0, 0.5], ["S", "2d", "1/3", "2/3", 0.8179]], "relaxed_in": "r²SCAN", "starting_structure": "a calculated one from the Open Quantum Materials Database"}, "ground_state": {"method": "r²SCAN", "program": "dft", "energy_above_hull_meV_per_atom": 81, "magnetic_order": "none"}, "notes_on_the_results": {"notes": ["At O and S, a coarser mesh of k-points may change the gradient by up to a quarter, or by 0.04 × 10²¹ V/m² where it is small."]}, "run_times": {"this_property": ["r²SCAN single point with electric field gradients (6 atoms, 3,087 k-points): 7 s on 16 vCPUs (Intel Xeon).", "r²SCAN single point with electric field gradients (6 atoms, 1,792 k-points): 29 s on 4 vCPUs (Intel Xeon).", "Together these used 3.8 vCPU-minutes."]}}